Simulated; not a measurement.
{"formula": "Cu2CoGaO4", "space_group": "P-3m1", "property": "spin–orbit splittings at the band edges", "method": {"name": "r²SCAN with spin–orbit coupling", "program": "dft", "known_error": "In our tests on 11 semiconductors with no atom heavier than tellurium, r²SCAN's split-off energies were typically 5% under the measured ones (in Carrier and Wei, arXiv:cond-mat/0403409), while its gaps are usually too narrow, and its spin splittings have had only one test against measurement (Sakano et al., arXiv:1205.3005)."}, "notes": ["The bands, and so the gap, were made self-consistent with spin–orbit coupling, with no atom moved.", "The crystal has an inversion, which with time reversal keeps every level twofold, so no band's spins are split.", "Coordinates of k are in the reciprocal axes of the conventional cell.", "The remaining notes are on the crystal's structure and ground state.", "r²SCAN binds monovalent Cu in oxides too weakly against divalent Cu and the metal, by about 0.1 eV for each Cu atom in our test against measurement. So it makes Cu₂O unstable against CuO and Cu, though the real one is stable.", "r²SCAN+U puts Cu's and Ag's filled d levels too high, so such a compound's gap is typically 0.8 to 1.5 eV too narrow, and can close."], "structure": {"cell": {"a": 2.904, "c": 11.331}, "sites": [["Cu", "2d", "1/3", "2/3", 0.2452], ["Co", "1a", 0, 0, 0], ["Ga", "1b", 0, 0, 0.5], ["O", "2d", "1/3", "2/3", 0.0841], ["O", "2d", "1/3", "2/3", 0.4091]], "relaxed_in": "r²SCAN+U (U = 2.3 eV on Co)", "starting_structure": "a calculated one from the Open Quantum Materials Database"}, "values": {"r²SCAN_gap_without_the_coupling_eV": 1.27, "r²SCAN_gap_with_the_coupling_eV": 1.26, "valence_top_at": "near k = (0.37, 0.25, 0)", "conduction_bottom_at": "near k = (0.33, 0, 0.44)", "valence_spin_splitting_meV": 0, "valence_spin_splitting_coefficient_α_eV_Å": 0, "conduction_spin_splitting_meV": 0, "conduction_spin_splitting_coefficient_α_eV_Å": 0}, "ground_state": {"method": "r²SCAN+U", "program": "dft", "energy_above_hull_meV_per_atom": 21, "magnetic_order": "none"}, "notes_on_the_results": {"notes": ["Without the coupling, neither edge is a threefold level that lies clear of the other bands, so no split-off energy is given."]}, "run_times": {"this_property": ["r²SCAN single point, 2 runs (8 atoms): 8 s (128 k-points) and 12 s (676 k-points) on 4 vCPUs (Intel Xeon).", "r²SCAN single point with band energies, 3 runs (8 atoms, 128 k-points): from 4 s (bands at 15 k-points) to 10 s (bands at 95 k-points) on 4 vCPUs (Intel Xeon), summing to 23 s.", "r²SCAN+SOC single point with band energies (8 atoms, 128 k-points, with a search for the band edges over many further k-points): 6 s on 16 vCPUs (Intel Xeon).", "Together these used 4.5 vCPU-minutes."]}}